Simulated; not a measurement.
{"fragment": "Si(CH3)2(OC(CH3)(CHC(CH3)(O)))", "formula": "SiC7H13O2", "face": "Pt(111)", "about": "Part of a network of reactions for the thermal atomic layer deposition of Pt on itself. The slab was cut from the crystal at rev-vdW-DF2's lattice (a = 3.954 Å), and is 6.8 Å thick, with its lowest 50% of atoms held. In rev-vdW-DF2's tests of this slab with Cl, CO and an adatom, a finer k-mesh than the energies' moved an energy of adsorption by up to 0.02 eV (1.5%), a wider cell (where the site was the same) by 0.03 eV (1.7%), and more held layers by 0.04 eV (2.7%), where the percentages are of those energies' mean size.", "method": "Plane-wave PAW DFT. rev-vdW-DF2 made the structures and vibrations, from starts that learned potentials proposed, and r²SCAN+rVV10, optB88-vdW and RPBE are single points on those structures. optB88-vdW is close kin to rev-vdW-DF2, so their agreement shows little, and RPBE has no dispersion, so it binds large fragments too weakly. A star marks what is adsorbed. Each fragment is alone in its cell on a clean face, where a film that grows is crowded and rough. Energies are electronic, with no zero-point energy unless they say so. The slab is Pt100, with its lowest 50 atoms held, in a cell of 1.69 nm² by 25 Å, with a dipole correction. Its k-mesh is 2×2 shifted for structures and 2×2 shifted for energies, which are extrapolated from a Gaussian smearing of 0.2 eV. Each energy had a search for lower electronic states. rev-vdW-DF2's also tested for a magnet, and the other methods have spin only where it found one. Free molecules and solids were relaxed in rev-vdW-DF2 too, in cells and meshes of their own, and each method has one cutoff for them and the slab. Atoms count as bonded within 1.22 times the sum of their covalent radii plus 0.1 Å, and hollows of different stacking aren't told apart. Wavenumbers are with the slab held still, so by the reduced mass the stretch of a bond to one of its atoms is too low, by up to about half where that atom is much the lighter.", "search": "The learned potential PET-MAD relaxed 112 starts, which were made by docking it at random sites. It then tried 96 changes to the lowest. Another learned potential relaxed 144 more starts. DFT relaxed 4 of the proposed structures.", "known_errors": ["Against 9 binding energies of H, O and small molecules on Ru, Rh and Ir, derived from measurements, the mean absolute error was 0.33 eV (29% of the mean size) in rev-vdW-DF2, 0.49 (43%) in r²SCAN+rVV10, 0.33 (29%) in optB88-vdW and 0.29 (25%) in RPBE. In rev-vdW-DF2, all of them were too strong. RPBE's error is mostly that of NH₃ and two alkanes, which it binds too weakly or not at all. In rev-vdW-DF2, 7 differences between them of over 0.2 eV (0.61 on average) were 25% off, and 100% had the right sign. So rev-vdW-DF2 missed our pass mark (0.2 eV and 25%, with differences under 50% off and 85% right in sign). Trends between faces are barely tested. No measured case had a halogen, a precursor or a large ligand, or was on Mo or a compound.", "A random 75 early fragments were searched again, about three times as hard and from another seed. In rev-vdW-DF2 that found a state over 0.1 eV lower (3% of a mean formation energy) in 6 of them, by at most 0.8 eV. The larger ones among them had had about 50 to 65 starts on PET-MAD, where later ones have 112."], "first_starts_that_became_something_else_on_PET-MAD": {"cyclo[C(CH3)CHC(CH3)OSi(CH3)2O]*": 3, "[CH3][C]([O])[CH]1[C]2([CH3])[O][Si]12([CH3])[CH3]*": 2}, "formation_energy_eV": {"reaction": "7 CH4(g) + 2 H2O(g) + SiH4(g) → Si(CH3)2(OC(CH3)(CHC(CH3)(O)))* + 11.5 H2(g)", "rev-vdW-DF2": 2.6, "r²SCAN+rVV10": 2.72, "optB88-vdW": 2.4, "RPBE": 6.18, "range": "3.78 eV, 109% of their mean size (0.32 eV without RPBE)", "signs": "agree"}, "in_rev-vdW-DF2": {"bonded": "O to 1 Pt; C to 1 Pt (×2); Si to 1 Pt", "bonds_to_the_slab_Å": {"O6–Pt(s)": [2.19], "C7–Pt(s)": [2.14], "C9–Pt(s)": [2.12], "Si15–Pt(s)": [2.33]}, "own_bonds_Å": {"C1–C5": 1.5, "C5–O6": 1.26, "C5–C7": 1.47, "C7–C9": 1.53, "C9–C10": 1.53, "C9–O14": 1.4, "O14–Si15": 1.7, "Si15–C16": 1.88, "Si15–C20": 1.87}, "bader_charge_e": 0.59, "bader_charges_e": {"C1": 0.01, "C5": 0.82, "O6": -1.05, "C7": -0.06, "C9": 0.49, "C10": 0.02, "O14": -1.31, "Si15": 2.71, "C16": -0.71, "C20": -0.72}, "work_function_eV": {"clean": 5.94, "with_it": 4.97}, "d_band_centre_of_the_bonded_atoms_when_clean_eV": -2.17, "largest_move_of_a_slab_atom_Å": 0.17, "wavenumbers_cm-1": "53 64 83 104 104 125 149 160 165 190 202 210 220 226 240 264 281 301 327 369 456 479 509 585 608 638 665 709 715 758 772 790 826 911 935 955 970 987 1015 1081 1129 1176 1222 1230 1308 1336 1345 1380 1387 1391 1394 1404 1414 1417 1428 1484 2909 2921 2926 2937 2996 2997 3000 3003 3013 3016 3029 3056 3067", "poses_and_their_eV_above_it_on_the_structures_mesh": [["O to 1 Pt; C to 1 Pt (×2); Si to 1 Pt", 0.0], ["C to 1 Pt (×3); O to 1 Pt; Si to 1 Pt", 0.15]], "structure_Å": "C1 0.00 0.00 3.55; H2 1.08 -0.18 3.61; H3 -0.46 -0.16 4.54; H4 -0.20 1.04 3.26; C5 -0.63 -0.93 2.56; O6 0.04 -1.91 2.15; C7 -2.03 -0.70 2.16; H8 -2.48 0.16 2.68; C9 -2.98 -1.89 2.22; C10 -2.53 -3.11 3.02; H11 -1.57 -3.50 2.69; H12 -3.28 -3.91 2.93; H13 -2.47 -2.82 4.08; O14 -4.21 -1.43 2.69; Si15 -5.75 -2.11 2.44; C16 -5.95 -3.75 3.33; H17 -7.02 -4.03 3.29; H18 -5.39 -4.58 2.88; H19 -5.66 -3.65 4.39; C20 -6.87 -0.85 3.24; H21 -6.64 -0.79 4.31; H22 -7.93 -1.15 3.12; H23 -6.74 0.15 2.80; Pt(s) -0.28 -2.46 0.05; Pt(s) -1.75 -0.01 0.15; Pt(s) -3.13 -2.42 0.17; Pt(s) -5.95 -2.40 0.14"}, "run_times": ["a search for a fragment's poses with the learned potential PET-MAD (123 atoms): 1,034 s on 16 vCPUs (AMD EPYC).", "relaxations with a learned potential, and not DFT (123 atoms): 42 s on one shared H100.", "rev-vdW-DF2 relaxation of a slab, 5 runs (100 to 123 atoms): 124 to 483 s each on 16 vCPUs (AMD EPYC, Intel Xeon).", "rev-vdW-DF2 single point on a slab, with a search for lower electronic states, 3 runs (100 to 123 atoms): 39 to 1,530 s each on 16 vCPUs (AMD EPYC, Intel Xeon).", "r²SCAN+rVV10 single point on a slab, with a search for lower electronic states, 2 runs (100 to 123 atoms): 258 to 301 s each on 16 vCPUs (AMD EPYC).", "optB88-vdW single point on a slab, with a search for lower electronic states, 2 runs (100 to 123 atoms): 83 to 184 s each on 16 vCPUs (AMD EPYC, Intel Xeon).", "RPBE single point on a slab, with a search for lower electronic states, 2 runs (100 to 123 atoms): 133 to 174 s each on 16 vCPUs (AMD EPYC, Intel Xeon).", "rev-vdW-DF2 force constants of an adsorbate by finite differences in the DFT code, 4 runs (123 atoms): 1,920 to 5,621 s each on 16 vCPUs (AMD EPYC, Intel Xeon)."]}